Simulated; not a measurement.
{"formula": "BaMoO4", "space_group": "P2_1/m", "property": "spin–orbit splittings at the band edges", "method": {"name": "r²SCAN with spin–orbit coupling", "program": "dft", "known_error": "In our tests on 11 semiconductors with no atom heavier than tellurium, r²SCAN's split-off energies were typically 5% under the measured ones (in Carrier and Wei, arXiv:cond-mat/0403409), while its gaps are usually too narrow, and its spin splittings have had only one test against measurement (Sakano et al., arXiv:1205.3005)."}, "notes": ["The bands, and so the gap, were made self-consistent with spin–orbit coupling, with no atom moved.", "The crystal has an inversion, which with time reversal keeps every level twofold, so no band's spins are split.", "Coordinates of k are in the reciprocal axes of the conventional cell.", "The remaining notes are on the crystal's structure and ground state.", "In a wide-gap oxide of Ti, V, Nb, Ta, Mo or W, the gap in r²SCAN is typically 0 to 15% below the measured edge of absorption, by our tests."], "caution": "The crystal's structure or ground state is in some doubt; see the notes after the results.", "structure": {"cell": {"a": 4.746, "b": 5.871, "c": 7.492, "beta": 98.77}, "sites": [["Ba", "2e", 0.1579, 0.25, 0.3157], ["Mo", "2e", 0.4341, 0.25, 0.789], ["O", "2e", 0.3615, 0.25, 0.012], ["O", "2e", 0.8044, 0.25, 0.7893], ["O", "4f", 0.3055, 0.0088, 0.6559]], "relaxed_in": "r²SCAN", "starting_structure": "a calculated one from the Alexandria database"}, "values": {"r²SCAN_gap_without_the_coupling_eV": 4.5, "r²SCAN_gap_with_the_coupling_eV": 4.5, "valence_top_at": "near k = (0.5, 0.25, −0.5)", "conduction_bottom_at": "near k = (0.42, 0, 0.29)", "valence_spin_splitting_meV": 0, "valence_spin_splitting_coefficient_α_eV_Å": 0, "conduction_spin_splitting_meV": 0, "conduction_spin_splitting_coefficient_α_eV_Å": 0}, "measured": ["Measured on BaMoO4 (I41/a): band gap 4.43 eV (Urbach fit of absorption edge).", "Measured on BaMoO4 (scheelite, I41/a): optical gap 4.3 eV (powder, solid-state synthesis at 900 C, crystallite size 154 nm, UV-Vis absorption)."], "ground_state": {"method": "r²SCAN", "program": "dft", "energy_above_hull_meV_per_atom": 55, "magnetic_order": "none"}, "notes_on_the_results": {"notes": ["Without the coupling, neither edge is a threefold level that lies clear of the other bands, so no split-off energy is given.", "The remaining notes are on the crystal's structure and ground state.", "The crystal lies 55 meV per atom above another structure of this formula, a measured one (COD 2300459) in space group I4_1/a."]}, "run_times": {"this_property": ["r²SCAN+SOC single point with band energies (12 atoms, 40 k-points, with a search for the band edges over many further k-points): 15 s on 16 vCPUs (AMD EPYC)."]}}